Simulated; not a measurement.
{"formula": "BaAgScS3", "space_group": "P2_1/m", "property": "Seebeck coefficient against doping and temperature", "of": {"carriers": "electrons"}, "method": {"name": "Boltzmann equation at a constant relaxation time, on HSE06's bands with spin–orbit coupling, as our own script fitted them to its levels and r²SCAN's", "program": "The DFT code and BoltzTraP2 26.3.1", "known_error": "In our only tests with gaps over 1 eV in r²SCAN, on three oxides and TiCoSb, whose gaps reach 2.2 eV, it fell short of all 14 measured coefficients, typically by a third."}, "notes": ["BoltzTraP2 interpolated the bands from 270 k-points that symmetry leaves distinct, and misses further points near the edges by about 1 meV.", "Each mass is that of one parabolic band with as many electrons and the same conductivity or Seebeck coefficient.", "The values without an axis are for grains of all orientations side by side. In so low a symmetry the axes are the conductivity's principal ones, which are found anew at each doping and temperature.", "While one sign of carrier conducts, the coefficient depends on how the relaxation time changes with energy, and not on its length. The second set of values has scattering in proportion to the density of states, which in doped crystals missed measurements by more, nearly always falling short, and sometimes had the wrong sign.", "The highest power factor is sought among the dopings of 10¹⁷ to 10²¹ per cm³ that give the coefficient the carriers' own sign, and leave the Fermi level within 0.5 eV of the gap.", "Doping only moves the Fermi level in the static crystal's bands, which is crude at 10²¹ per cm³. Phonon drag and polarons are left out, and whether the crystal can be so doped or so heated isn't calculated.", "The remaining notes are on the crystal's structure and ground state.", "r²SCAN puts Cu's and Ag's filled d levels too high, so such a compound's gap is typically 0.6 to 1.1 eV too narrow, and can close."], "caution": "Some of these results are doubtful; see the notes after them.", "values": {"net_doping_per_cm3": [1e+18, 1e+19, 1e+20, 1e+21], "seebeck_coefficient_microvolt_per_K": {"300 K": [-447, -254, -95, null], "600 K": [-538, -341, -157, -39], "900 K": [-586, -389, -197, -56]}, "seebeck_coefficient_with_scattering_by_density_of_states_microvolt_per_K": {"300 K": [-392, -203, -61, null], "600 K": [-488, -293, -123, -7], "900 K": [-544, -347, -163, -15]}, "seebeck_coefficient_by_axis_microvolt_per_K": {"best conducting": {"300 K": [-449, -256, -98, null], "600 K": [-542, -345, -160, -39], "900 K": [-590, -392, -201, -58]}, "second": {"300 K": [-448, -255, -96, null], "600 K": [-539, -342, -158, -35], "900 K": [-587, -389, -198, -49]}, "third": {"300 K": [-428, -234, -58, null], "600 K": [-494, -296, -104, -85], "900 K": [-536, -338, -147, -102]}}, "conductivity_over_relaxation_time_1e18_per_ohm_m_s": {"300 K": [0.052, 0.52, 4.9, null], "600 K": [0.049, 0.49, 4.7, 37], "900 K": [0.047, 0.47, 4.5, 36]}, "conductivity_over_relaxation_time_by_axis_1e18_per_ohm_m_s": {"best conducting": {"300 K": [0.078, 0.78, 7.6, null], "600 K": [0.076, 0.75, 7.4, 61], "900 K": [0.073, 0.73, 7.2, 60]}, "second": {"300 K": [0.066, 0.66, 6.3, null], "600 K": [0.063, 0.63, 6.1, 47], "900 K": [0.06, 0.6, 5.9, 46]}, "third": {"300 K": [0.012, 0.12, 0.85, null], "600 K": [0.0087, 0.085, 0.66, 3.3], "900 K": [0.0066, 0.065, 0.53, 3.4]}}, "undoped_seebeck_coefficient_microvolt_per_K": {"900 K": -339}, "undoped_seebeck_coefficient_with_scattering_by_density_of_states_microvolt_per_K": {"900 K": -662}, "undoped_seebeck_coefficient_by_axis_microvolt_per_K": {"best conducting": {"900 K": -111}, "second": {"900 K": -824}, "third": {"900 K": -47}}, "undoped_conductivity_over_relaxation_time_1e18_per_ohm_m_s": {"900 K": 0.00019}, "undoped_conductivity_over_relaxation_time_by_axis_1e18_per_ohm_m_s": {"best conducting": {"900 K": 0.00035}, "second": {"900 K": 0.00019}, "third": {"900 K": 3.4e-05}}, "undoped_carriers_of_each_sign_per_cm3": {"900 K": 2700000000000000.0}, "fermi_level_above_the_conduction_band_bottom_eV": {"300 K": [-0.07, 0.0, 0.1, null], "600 K": [-0.19, -0.07, 0.08, 0.49], "900 K": [-0.34, -0.16, 0.05, 0.48]}, "conductivity_mass_in_electron_masses": {"300 K": [0.54, 0.55, 0.57, null], "600 K": [0.57, 0.57, 0.6, 0.76], "900 K": [0.6, 0.6, 0.62, 0.78]}, "seebeck_mass_in_electron_masses": {"300 K": [0.7, 0.7, 0.73, null], "600 K": [0.7, 0.7, 0.7, 0.65], "900 K": [0.68, 0.68, 0.67, 0.63]}, "highest_power_factor_over_relaxation_time_1e10_W_per_m_K2_s": {"300 K": 4.6, "600 K": 12, "900 K": 18}, "doping_at_that_power_factor_per_cm3": {"300 K": 6e+19, "600 K": 1e+20, "900 K": 2e+20}, "seebeck_coefficient_at_that_power_factor_microvolt_per_K": {"300 K": -126, "600 K": -151, "900 K": -159}, "gap_of_these_bands_eV": 1.66}, "structure": {"cell": {"a": 8.046, "b": 4.003, "c": 9.129, "beta": 107.89}, "sites": [["Ag", "2e", 0.0951, 0.25, 0.0954], ["Ba", "2e", 0.2246, 0.25, 0.756], ["Sc", "2e", 0.6778, 0.25, 0.6514], ["S", "2e", 0.111, 0.25, 0.3723], ["S", "2e", 0.542, 0.25, 0.3586], ["S", "2e", 0.731, 0.25, 0.9525]], "relaxed_in": "r²SCAN", "starting_structure": "a calculated one from the Open Quantum Materials Database"}, "ground_state": {"method": "r²SCAN", "program": "dft", "energy_above_hull_meV_per_atom": 25, "magnetic_order": "none"}, "notes_on_the_results": {"notes": ["The bands are r²SCAN's, corrected by a fit to HSE06's own levels at 40 k-points. Near the edges the fit misses a point that is left out of it by about 1 meV, on average.", "The bands have a gap of 1.66 eV, against a gap of 1.04 eV in r²SCAN with spin–orbit coupling.", "Within 0.3 eV of their bottom, the conduction bands have minima at the zone-boundary point k = (0, 0, 0.5) (one valley). Here k is in the reciprocal axes of the conventional cell. Valleys with a barrier of under 15 meV between them count as one.", "The undoped values hang on the gap, and the coefficient above all on the assumption that electrons and holes have the same relaxation time. At 900 K they hold only for a perfect crystal, since a real one's defects can outnumber so few carriers. At 900 K the coefficient can be tens of μV/K off, since the sums count no state over 18 kT from the Fermi level. At 300 and 600 K the gap is too wide for the sums to give them.", "A null Seebeck coefficient at one doping is where the Fermi level would lie over 0.5 eV beyond the gap, which wasn't calculated."]}, "run_times": {"this_property": ["r²SCAN+SOC single point with band energies, 5 runs (12 atoms, 36 k-points): from 7 s (bands at 6 k-points) to 27 s (bands at 107 k-points) on 16 vCPUs (AMD EPYC), summing to 94 s.", "Gaussian-process model of a hybrid's correction to the bands, 3 runs: 1 s each on 4 vCPUs (AMD EPYC), summing to 3 s.", "HSE06+SOC single point with band energies, 2 runs (12 atoms, 12 k-points, light settings): 86 s (bands at 19 k-points) and 1.9 min (bands at 15 k-points) on 16 vCPUs (AMD EPYC).", "BoltzTraP2, band interpolation and Boltzmann transport (12 atoms, 8 bands, 270 irreducible k-points): 5 s on 4 vCPUs (AMD EPYC).", "BoltzTraP2, band interpolation and search for valleys (12 atoms, 8 bands, 270 irreducible k-points): 3 s on 4 vCPUs (AMD EPYC).", "Together these used 80 vCPU-minutes."]}}